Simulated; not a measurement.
{"formula": "CaPdAgAu", "space_group": "I-4m2", "property": "Bader charges", "method": {"name": "r²SCAN, with Bader's analysis of the density", "program": "our DFT code", "known_error": "In our tests on over 100 crystals, our DFT code's and VASP's mean charges of an element differed by 0.01 e in the median, and by about 0.3 e at most, in perchlorates, where our DFT code's match a calculation with all the electrons."}, "notes": ["A Bader charge is not an oxidation state: in a salt it's usually smaller, and in an alloy it also counts how the atoms share the space.", "Our own script averages the atoms' charges, and gives any maximum of the density on a bond between two like atoms of a non-metal or metalloid to those atoms.", "Electrons between the atoms, as in an electride, count as an atom's unless the density has a maximum there.", "The values leave out spin–orbit coupling."], "values": {"mean_charges_e": {"Ca": 1.37, "Pd": -0.47, "Ag": -0.17, "Au": -0.73}, "mean_basin_volumes_Å3": {"Ca": 11.9, "Pd": 20.4, "Ag": 19.2, "Au": 23.4}}, "structure": {"cell": {"a": 4.235, "c": 8.348}, "sites": [["Ca", "2a", 0, 0, 0], ["Pd", "2c", 0, 0.5, 0.25], ["Ag", "2b", 0, 0, 0.5], ["Au", "2d", 0, 0.5, 0.75]], "relaxed_in": "r²SCAN", "starting_structure": "a calculated one from the Alexandria database"}, "ground_state": {"method": "r²SCAN", "program": "our DFT code", "energy_above_hull_meV_per_atom": 74, "magnetic_order": "none"}, "run_times": {"this_property": ["Our DFT code, r²SCAN single point with Bader charges (4 atoms, 3,200 k-points): 37 s on 4 vCPUs (AMD EPYC)."]}}